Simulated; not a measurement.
{"material": "amorphous Ge₃₁Sb₂₇Te₂₅S₁₇", "family": "selector and phase-change alloys", "design": {"base": "Ge", "second": "Sb", "second_percent": 27, "third": "Te", "third_percent": 25, "fourth": "S", "fourth_percent": 17}, "nominal_atomic_percent": {"Ge": 31.0, "S": 17.0, "Sb": 27.0, "Te": 25.0}, "method": "One cell of this glass, which learned potentials quenched from the melt and DFT then relaxed. One cell's values scatter about the glass's. The melts were cooled under a load, which was chosen to bring six trial glasses near their measured densities. So fast a quench leaves more disorder than a real glass has, and the composition may really crystallise or unmix. VASP then calculated the cells in r²SCAN+rVV10 at one k-point, without spin. A cell counts as relaxed if no force is over 0.15 eV/Å. A learned potential proposes how the ions follow a strain or a field, and directions in which it slides are pinned. That can leave one cell's modulus a fifth too high. The moduli are Voigt's averages, an upper bound. Neighbours are counted within 0.4 Å of the sum of their covalent radii but not across four-membered rings, and their means are over the atoms. The mean bond length averages each kind of bond's median. The formation energy is from the elements' crystals and molecules, whose runs had their own cutoff and k-meshes, with no correction. The electrons' responses are plain r²SCAN's. The spectrum is of independent electrons on a finer mesh, with the empty bands raised by HSE06's shift. Tauc's line is fitted where α is 100,000 to 400,000 per cm. The index is at 1550 nm, from that spectrum alone. The index leaves out the defects' absorption, below the Tauc gap or under 0.25 eV in r²SCAN. A nearly gapless cell's index can be a fifth from the others'.", "check_against_measurements": {"summary": "Against measurements on chalcogenide films and glasses, this method's mean error, and its root-mean-square error in a change, were: density 3% low and 4% (32 cases, and 1 with no value); Young's modulus 14% low and 20% (32 cases); index 7% high and 11% (18 cases); dielectric constant κ 4% high and 24% (8 cases, and 2 with no value); Tauc gap 22% low and 29% (27 cases). Over amorphous materials of all sorts, they were 1% high and 2% for 50 bond lengths, and 1% high and 13% for 53 coordination numbers. Between like materials the Tauc gap did no better than predicting no change. There were too few cases to judge dielectric constant κ. No formation energy or thermal conductivity was compared.", "properties": {"density": {"bar": "met", "least_change_taken_as_resolved": "10%"}, "Young's modulus": {"bar": "missed, with an error in a change of 20%, against a bar of 13% and 44% for predicting no change", "least_change_taken_as_resolved": "22%"}, "refractive index": {"bar": "missed, with an error in a change of 11%, against a bar of 3.5% and 22% for predicting no change", "least_change_taken_as_resolved": "13%"}, "mean bond length": {"bar": "missed, with an error in a change of 2.7% among films, against a bar of 2% and 22% for predicting no change", "least_change_taken_as_resolved": "4%"}, "mean coordination number": {"bar": "missed, with an error in a change of 13% (15% among films), against a bar of 10% and 69% for predicting no change", "least_change_taken_as_resolved": "17%"}}, "failed": {"Tauc gap, between like materials": "an error in a change of 29%, against a bar of 9% and 24% for predicting no change"}}, "atoms_in_the_cell": {"Ge": 32, "S": 17, "Sb": 28, "Te": 26}, "density_g_per_cm3": 5.278, "youngs_modulus_gpa": 30.409, "mean_coordination": 2.971, "mean_bond_length_angstrom": 2.661, "formation_energy_ev_per_atom": -0.002, "bulk_modulus_gpa": 21.8, "shear_modulus_gpa": 11.995, "failures": [], "structure_from_the_learned_potential": {"cubic_cell_side_angstrom": 14.385, "positions_angstrom": {"Ge": [[8.159, 7.181, 12.322], [5.626, 6.295, 7.329], [12.702, 4.093, 7.411], [3.157, 1.593, 2.096], [2.889, 5.526, 11.029], [7.15, 13.304, 6.837], [2.894, 9.332, 9.314], [0.96, 8.814, 7.729], [13.295, 9.22, 10.584], [2.041, 12.373, 12.585], [8.13, 8.694, 6.307], [1.062, 3.342, 4.752], [8.033, 2.18, 4.476], [2.044, 5.148, 6.147], [12.764, 5.742, 3.948], [7.117, 9.718, 0.98], [1.323, 0.399, 0.957], [4.991, 9.939, 8.075], [9.555, 6.952, 0.057], [4.964, 1.995, 0.542], [8.087, 13.86, 9.954], [9.644, 10.538, 4.311], [1.14, 4.139, 9.979], [9.787, 0.772, 7.092], [13.146, 6.947, 0.196], [9.904, 10.599, 13.341], [10.763, 8.496, 3.177], [8.643, 4.316, 7.716], [1.578, 7.547, 5.624], [0.395, 5.242, 7.977], [11.998, 12.901, 10.289], [0.848, 8.123, 12.283]], "S": [[9.401, 2.587, 2.734], [10.31, 9.052, 6.105], [6.543, 0.45, 1.113], [6.884, 1.14, 12.039], [10.624, 6.282, 3.65], [14.223, 7.27, 8.929], [6.241, 12.366, 10.564], [2.075, 6.168, 12.999], [0.275, 8.768, 0.002], [7.402, 10.075, 4.697], [14.121, 6.497, 2.327], [9.628, 2.987, 5.915], [11.235, 8.351, 0.851], [4.082, 13.517, 13.377], [3.63, 7.123, 9.626], [8.863, 12.568, 8.079], [13.459, 7.053, 5.665]], "Sb": [[4.289, 0.659, 4.318], [1.832, 3.892, 2.234], [12.768, 3.228, 4.86], [12.87, 11.697, 0.782], [4.674, 12.35, 6.965], [1.268, 8.999, 3.344], [6.405, 4.063, 1.341], [8.451, 2.225, 0.448], [10.668, 5.309, 10.771], [6.585, 13.348, 13.159], [13.035, 9.38, 4.523], [0.822, 13.347, 3.823], [3.674, 7.737, 0.538], [7.524, 9.346, 8.86], [1.369, 12.121, 0.853], [4.269, 4.015, 7.124], [4.377, 1.651, 12.33], [5.494, 3.299, 4.487], [11.483, 14.216, 0.943], [5.998, 6.114, 13.741], [13.467, 3.262, 14.378], [12.578, 1.98, 9.063], [13.55, 1.328, 2.234], [1.836, 0.977, 5.814], [13.935, 11.043, 7.085], [4.61, 13.854, 9.422], [7.211, 6.588, 9.514], [0.65, 14.079, 10.847]], "Te": [[7.704, 7.35, 1.943], [11.126, 8.028, 11.643], [1.564, 12.324, 8.801], [3.018, 9.907, 11.949], [10.859, 5.888, 7.926], [3.797, 5.943, 2.796], [13.403, 11.52, 12.191], [4.471, 8.336, 6.046], [7.628, 6.125, 5.602], [7.294, 9.671, 12.7], [2.241, 11.156, 4.982], [6.469, 1.215, 8.049], [12.432, 0.215, 6.838], [9.84, 2.213, 9.664], [1.363, 1.884, 13.121], [4.713, 10.118, 1.791], [1.861, 1.821, 9.147], [9.805, 12.967, 12.001], [8.421, 13.943, 4.641], [5.23, 4.423, 11.424], [11.669, 10.618, 8.804], [8.817, 11.627, 1.345], [11.891, 1.343, 12.984], [10.473, 4.54, 14.157], [12.522, 12.344, 3.801], [13.405, 4.521, 11.465]]}}, "structure_relaxed_by_dft": {"cubic_cell_side_angstrom": 14.453, "positions_angstrom": {"Ge": [[8.265, 7.329, 12.378], [5.802, 6.278, 7.262], [12.816, 4.056, 7.52], [3.113, 1.685, 2.039], [3.061, 5.53, 11.099], [7.166, 13.342, 6.888], [2.897, 9.496, 9.437], [1.031, 8.793, 7.839], [13.283, 9.322, 10.574], [2.295, 12.305, 12.858], [8.262, 8.713, 6.233], [1.12, 3.413, 4.783], [8.043, 2.107, 4.476], [2.122, 5.149, 6.271], [12.818, 5.704, 3.971], [7.132, 9.917, 0.909], [1.295, 0.536, 0.809], [5.001, 9.95, 8.123], [9.7, 7.079, 0.012], [4.909, 2.103, 0.473], [8.051, 13.918, 9.96], [9.826, 10.561, 4.227], [1.223, 4.16, 10.135], [9.773, 0.778, 7.212], [13.298, 6.924, 0.206], [9.991, 10.664, 13.369], [10.942, 8.484, 3.134], [8.657, 4.231, 7.616], [1.982, 7.62, 5.815], [0.465, 5.223, 8.096], [11.984, 12.981, 10.336], [1.004, 8.103, 12.302]], "S": [[9.382, 2.493, 2.703], [10.432, 9.158, 6.111], [6.472, 0.533, 1.078], [6.916, 1.138, 12.138], [10.691, 6.264, 3.546], [14.289, 7.269, 8.98], [6.16, 12.499, 10.662], [2.263, 6.161, 13.1], [0.307, 8.748, 14.395], [7.556, 10.189, 4.684], [14.21, 6.535, 2.406], [9.664, 2.914, 5.891], [11.413, 8.43, 0.816], [4.07, 13.599, 13.665], [3.707, 7.163, 9.71], [8.78, 12.476, 8.152], [13.438, 6.973, 5.725]], "Sb": [[4.276, 0.574, 4.151], [1.766, 3.98, 2.22], [12.884, 3.194, 4.928], [13.017, 11.806, 1.047], [4.72, 12.337, 6.926], [1.345, 8.967, 3.519], [6.389, 4.116, 1.386], [8.412, 2.29, 0.408], [10.088, 5.498, 10.525], [6.528, 13.396, 13.237], [13.17, 9.225, 4.685], [0.578, 13.696, 3.773], [3.695, 7.678, 0.668], [7.6, 9.35, 8.79], [1.434, 12.311, 1.059], [4.382, 4.003, 7.195], [4.452, 1.745, 12.289], [5.452, 3.209, 4.506], [11.613, 14.328, 1.116], [6.112, 6.289, 13.969], [13.388, 3.377, 13.952], [12.61, 2.039, 9.314], [13.69, 1.435, 2.23], [1.906, 0.977, 5.754], [14.107, 11.024, 7.079], [4.474, 13.857, 9.375], [7.193, 6.63, 9.642], [0.625, 13.756, 11.156]], "Te": [[7.744, 7.535, 1.839], [11.16, 8.058, 11.69], [1.679, 12.197, 8.989], [3.285, 9.907, 12.081], [10.877, 5.861, 7.789], [3.772, 5.89, 2.946], [13.422, 11.579, 12.306], [4.592, 8.355, 6.003], [7.709, 6.177, 5.441], [7.4, 9.82, 12.679], [2.097, 11.249, 5.097], [6.367, 1.177, 8.012], [12.426, 0.22, 7.098], [9.71, 2.451, 9.679], [1.354, 1.932, 13.026], [4.732, 10.196, 1.794], [1.419, 1.801, 9.135], [9.755, 13.008, 11.999], [8.456, 13.95, 4.691], [5.399, 4.375, 11.525], [11.693, 10.697, 8.851], [8.895, 11.743, 1.349], [11.831, 1.201, 13.025], [10.415, 4.602, 14.102], [12.429, 12.447, 3.994], [13.402, 4.709, 11.377]]}}, "run_times": ["melt and quench on a learned NEP in LAMMPS, and an anneal on PET-MAD-S 1.6, 6 runs (97 to 103 atoms): 999 to 1,129 s each on 4 vCPUs (AMD EPYC).", "r²SCAN+rVV10 relaxation in VASP, 6 runs (97 to 103 atoms): 668 to 1,727 s each on 16 vCPUs (AMD EPYC, Intel Xeon).", "r²SCAN response to a field in VASP, 2 runs (97 atoms): 1,604 to 2,989 s each on 16 vCPUs (Intel Xeon).", "r²SCAN+rVV10 force constants in VASP, 2 runs (97 atoms): 578 to 644 s each on 16 vCPUs (AMD EPYC).", "r²SCAN+rVV10 elastic constants in VASP, 6 runs (97 to 103 atoms): 843 to 1,766 s each on 16 vCPUs (AMD EPYC, Intel Xeon).", "HSE06 levels in VASP, 4 runs (97 to 103 atoms): 149 to 291 s each on 16 vCPUs (AMD EPYC).", "r²SCAN optical spectrum in VASP, 4 runs (97 to 103 atoms): 569 to 909 s each on 16 vCPUs (AMD EPYC).", "r²SCAN response to a field in VASP, with no result, 2 runs: 64 to 122 s each on 16 vCPUs (AMD EPYC, Intel Xeon)."]}